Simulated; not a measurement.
{"formula": "Co3Sb5As", "space_group": "P2/m", "property": "plasma frequency and Fermi velocity", "method": {"name": "r²SCAN", "program": "The DFT code and BoltzTraP2 26.3.1", "known_error": "In our tests on 28 metals, its plasma frequencies missed the measured ones by 13% in the median and were mostly too high, most of all in the magnets Fe and FeSn, at 1.7 and 2.6 times the measured."}, "notes": ["BoltzTraP2 interpolated the bands from 165 irreducible k-points. The sums over the Fermi surface are at 300 K, without spin–orbit coupling. The plasma frequency is Drude's, unscreened. All electrons are taken to have one mean free path λ, which isn't calculated. Correlations that make electrons heavier are left out.", "The remaining notes are on the crystal's structure and ground state.", "r²SCAN puts the magnetic metals Cr, Fe and Co too low in energy beside many of their compounds, so one that has been made can seem unstable, most of all where that element is among its competing phases."], "structure": {"cell": {"a": 6.304, "b": 3.357, "c": 16.445, "beta": 90.64}, "sites": [["Co", "1a", 0, 0, 0], ["Co", "1h", 0.5, 0.5, 0.5], ["Co", "2m", 0.0101, 0, 0.6756], ["Co", "2n", 0.4874, 0.5, 0.831], ["Sb", "2m", 0.3549, 0, 0.933], ["Sb", "2m", 0.3572, 0, 0.265], ["Sb", "2m", 0.3582, 0, 0.6012], ["Sb", "2n", 0.1362, 0.5, 0.1045], ["Sb", "2n", 0.1386, 0.5, 0.4306], ["As", "2n", 0.1402, 0.5, 0.7669]], "relaxed_in": "r²SCAN", "starting_structure": "a calculated one from the Alexandria database"}, "values": {"plasma_frequency_eV": 2.85, "rms_fermi_velocity_1e5_m_per_s": 4.56, "resistivity_times_mean_free_path_1e-16_ohm_m2": 28.1, "lowest_plasma_frequency_eV": 1.68, "highest_plasma_frequency_eV": 4.28, "resistivity_times_mean_free_path_along_best_axis_1e-16_ohm_m2": 12.4, "resistivity_times_mean_free_path_along_worst_axis_1e-16_ohm_m2": 84.6}, "ground_state": {"method": "r²SCAN", "program": "dft", "energy_above_hull_meV_per_atom": 67, "magnetic_order": "none"}, "notes_on_the_results": {"notes": ["The plasma frequency is 4.28 eV along b, 1.79 at 20° from the normal to the bc plane and 1.68 along [10−1], with a root mean square of 2.85. On their own k-mesh, these sums have 0.29 states per eV and atom at the Fermi level.", "The resistivity times λ is 12.4 × 10⁻¹⁶ Ω m² along b, 71.0 at 13° from the normal to the bc plane and 84.6 at 13° from c, with a harmonic mean of 28.1."]}, "run_times": {"this_property": ["r²SCAN single point with band energies, 3 runs (18 atoms, 140 k-points): from 29 s (bands at 61 k-points) to 69 s (bands at 320 k-points) on 16 vCPUs (Intel Xeon), summing to 2.2 min.", "BoltzTraP2, band interpolation and Boltzmann transport, 2 runs (18 atoms, 9 bands): 4 s (61 irreducible k-points) and 4 s (165 irreducible k-points) on 4 vCPUs (AMD EPYC).", "Together these used 36 vCPU-minutes."]}}